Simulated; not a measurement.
{"formula": "Au2Sn", "space_group": "I4/mmm", "property": "relaxed structure and formation energy", "method": {"name": "r²SCAN", "program": "dft", "known_error": "On alloys and other crystals with few anions or none in our tests, it missed measured formation enthalpies by 0.05 eV per atom and volumes by 1.5% on average. Its competing phases and elements may have used any of our builds. Put on one zero, their energies agreed within 0.13 meV per atom in nine of ten, but about one magnetic run in fifty ended in another state."}, "notes": ["A learned potential took the relaxation's first steps, and DFT finished it. No distortion of lower symmetry was looked for, except any that an order of spins or orbitals brings, so the crystal may be unstable against one.", "The values with spin–orbit coupling rest on a further run, with no atom moved. All the others leave it out.", "The hull is built from a list of measured and predicted phases of these elements, in the same method. Most of those were relaxed by a learned potential and then loosely by DFT, which in a few left the potential's cell as it was.", "In our tests the cohesive energies of 22 transition metals missed by 0.4 eV per atom on average, and a compound carries its elements' errors in proportion.", "The states at the Fermi level are averaged over about 0.1 eV.", "The formation energy is relative to fcc Au and grey Sn.", "r²SCAN puts grey tin, the reference for Sn, about 0.1 eV per atom too far below white tin, the metal (against the real difference in Mehl et al., arXiv:2010.07168). So a metal's formation energy can be about 0.1 eV too high for each Sn atom, as our fit to measured intermetallics also finds, with a wide scatter. That changes its energy above the hull only where elemental Sn is a competing phase."], "structure": {"cell": {"a": 3.805, "c": 8.333}, "sites": [["Au", "4e", 0, 0, 0.3325], ["Sn", "2a", 0, 0, 0]], "relaxed_in": "r²SCAN", "before_relaxation": {"source": "a calculated one from the Alexandria database", "space_group": "I4/mmm", "cell": {"a": 3.818, "c": 8.53}, "sites": [["Au", "4e", 0, 0, 0.3333], ["Sn", "2a", 0, 0, 0]]}}, "values": {"formation_energy_eV_per_atom": -0.041, "energy_above_hull_meV_per_atom": 46, "cohesive_energy_eV_per_atom": 3.41, "band_gap_eV": 0.0, "states_at_fermi_level_per_eV_per_atom": 0.29, "unenhanced_sommerfeld_coefficient_mJ_per_K2_per_mol_of_atoms": 0.69, "density_g_per_cm3": 14.11, "volume_Å3_per_atom": 20.11, "magnetic_order": "none", "formation_energy_with_spin_orbit_eV_per_atom": -0.034, "band_gap_with_spin_orbit_eV": 0.0, "states_at_fermi_level_with_spin_orbit_per_eV_per_atom": 0.29, "dimensions_of_bonding": 3, "is_polar": false, "nearest_neighbours_Å": {"Au–Sn": 2.77}, "neighbours": {"Au": "5 Sn (1 at 2.77 and 4 at 3.03 Å) and 5 Au (1 at 2.79 and 4 at 3.02 Å)", "Sn": "10 Au (2 at 2.77 and 8 at 3.03 Å)"}, "shortest_distances_of_other_pairs_Å": {"Sn–Sn": 3.81}, "lowest_mixture_of_other_formulas": [{"formula": "AuSn", "space_group": "P6_3/mmc", "share_of_atoms": 0.667, "formation_energy_eV_per_atom": -0.13, "structure_is_from": "the Materials Project"}, {"formula": "Au", "share_of_atoms": 0.333}], "energy_above_that_mixture_meV_per_atom": 46}, "notes_on_the_results": {"notes": ["Another structure of this formula, one from Alexandria in space group Pnma, lies 26 meV per atom below the crystal. That structure has a formation energy of −0.068 eV per atom and 20.7 Å³ per atom, and is listed with 12 atoms in its primitive cell. On its own mesh of k-points, that structure's gap is zero in r²SCAN.", "No lower state came from starting with parallel spins."]}, "run_times": {"relaxation_and_ground_state": ["The learned potential PET-MAD, first guess at the structure, which DFT may not use (3 atoms): 15 s on 4 vCPUs (AMD EPYC).", "r²SCAN single point, 4 runs (3 atoms): from 4 s (147 k-points, spin-polarised) to 6 s (600 k-points, spin-polarised, light settings) on 4 vCPUs (AMD EPYC), summing to 21 s.", "r²SCAN relaxation (3 atoms, 600 k-points, 6 steps): 8 s on 4 vCPUs (AMD EPYC).", "r²SCAN relaxation (3 atoms, 3,888 k-points, 5 steps): 8 s on 16 vCPUs (AMD EPYC).", "r²SCAN single point with band energies (3 atoms, 800 k-points, bands at 301 k-points): 9 s on 4 vCPUs (AMD EPYC).", "r²SCAN single point with density of states (3 atoms, 3,087 k-points): 15 s on 4 vCPUs (AMD EPYC).", "r²SCAN+SOC single point with density of states (3 atoms, 3,087 k-points): 18 s on 16 vCPUs (AMD EPYC).", "Together these used 11 vCPU-minutes."]}}